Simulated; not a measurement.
{"property": "XPS core-level shifts at a defect", "host": "β-Ga₂O₃", "formula": "Ga2O3", "space_group": "C2/m", "defect": "C on a site of O next to a vacancy of O", "symbol": "C_O–v_O(+2)", "charge": 2, "series": ["Core-level shifts of C in β-Ga₂O₃", "Core-level shifts of the host's atoms around a guest on a site of O next to a vacancy of O in β-Ga₂O₃"], "method": "Every value is calculated by DFT, and not measured, in the plane-wave PAW program VASP 6.6.1. The cell has 170 sites, on a lattice from r²SCAN in our DFT code, with one mean-value k-point, a cutoff of 410 eV, a finer grid for the density than usual and the PAW files C, Ga_d_GW and O. The start is the lowest state of this charge in an earlier search of many sites, shapes and spins, in r²SCAN and HSE06. Its relaxation is in the meta-GGA r²SCAN, as a closed shell. That state's bonds, charges and core levels are used to choose at most three atoms, within 5.5 Å of the defect. On that structure, r²SCAN, the screened hybrid HSE06 and the GGA PBEsol give each one's binding energy as the difference of two total energies (ΔSCF), without and with a whole core hole. Its electron leaves the cell, the valence electrons relax, and the atoms and the other core electrons are held. The hole has no spin, and there is no spin–orbit coupling. Such an energy holds a constant of the PAW file, so only its shift is given, from a reference in the same supercell. Our own code aligns each cell with the perfect one by its far atoms' core levels, and takes out the potential of a charged defect's images, as Kumagai and Oba's point charges (Phys. Rev. B 89, 195205) in the crystal's calculated static permittivity. Bader charges are from critic2, with the smooth valence density summed in the whole density's basins, so they can differ from all-electron ones. The warm-ups start from neutral atoms' density, which in a charged cell draws a harmless warning from VASP's mixer (BRMIX).", "definitions": "A positive shift is to a higher binding energy. It's that between two peaks of one sample, with one Fermi level, in the limit of few defects. A defect that moves the Fermi level also moves all the peaks together, which isn't counted. A charged defect's own potential is counted, with no screening by free carriers or by a nearby defect of the other sign. The initial-state part is from the Kohn–Sham core level in the ground state, and the screening part is the rest, which is negative where the electrons screen the hole better than at the reference. The final state is the one that an SCF with a closed shell reached, and there are no satellites, widths or intensities. Few atoms lie beside a dilute defect, so a shift doesn't show that its peak could be seen. A small v is a vacancy.", "lab_check": "This method missed its lab check, whose mark was a mean miss of 25%. On 36 shifts of a host's atom with one or two known bonds changed, r²SCAN's mean miss was 0.63 eV, or 56% of the measured shifts' mean size (59% in HSE06 and 52% in PBEsol). Of the 34 that were measured at 0.3 eV or more, it gave 33 the right sign and 1 almost no shift, but it gave the smaller shift of Si–H in silicon the wrong sign. All are lines of O, C, Si, Ge or As, so no metal's line was checked, and none was measured at a lone defect in a bulk crystal. They are of the same bond at a surface, at an interface or in a film, where its strain, screening and charge differ. Our shift was too large in 13 of the 14 where our defect was charged (mostly O–H), and too small in 15 of the 22 where it was neutral. On 6 shifts between two forms of a guest, mostly in heavily doped or implanted samples, r²SCAN's mean miss was 2.55 eV (89%), with every sign right. Most of that miss is from two shifts in SiO₂ between forms of opposite charge, which it made about 2.5 times too large.", "known_error": "In our tests in r²SCAN, a cell about twice as large moved 35 shifts at 16 charged defects by a mean 0.02 eV (1.5% of their mean size) and at most 0.08, and 12 shifts at 6 neutral ones by a mean 0.04 eV (6%) and at most 0.15, at a deep defect in silicon. A cutoff of 600 eV with harder PAW files for the light elements moved 20 shifts by a mean 0.01 eV (0.7%). Like atoms' core levels in the perfect cells differ by up to 0.04 eV, and mostly by under 0.01, so a shift of under 0.1 eV means little. Searching 61 defects again, with three times the random moves, found a lower state at 7 of their 183 stable charges (4%).", "lines": [{"line": "C 1s", "atom": "C1", "which": "the defect's own C", "neighbours_in_r²SCAN": "1 O at 1.57 Å and 3 Ga at 1.94 to 2.00 Å", "Bader_charge_in_r²SCAN_e": -0.73, "against": "the line of C_i(+4) in the same crystal", "note": "With the hole in the reference the lowest empty level lies only 0.03 eV in r²SCAN above the highest filled one, at this k-point, and the far atoms feel only part of the charge that they do of a hole in the perfect crystal (50% in r²SCAN). So some charge may have fallen towards that hole, or another final state may lie close by, and this shift is less sure.", "shift_eV": {"r²SCAN": -7.32, "HSE06": -7.76}, "no_value": {"PBEsol": "Its reference gave no value. With the core hole, the far atoms feel about half of the usual charge or less, by a rough test of ours. So unless a filled defect level is only polarised, the valence band may have given the defect much of an electron, leaving a hole spread over the cell, whose energy this cell can't give."}, "agreement_between_methods": "The two methods agree on the sign. They span 0.44 eV, or 6% of their mean size.", "parts_in_r²SCAN_eV": {"initial_state": -6.32, "screening": -1.0}, "alignment_and_images_included_in_r²SCAN_eV": -0.67, "reference_sites_in_r²SCAN": [{"neighbours": "3 O at 1.29 to 1.30 Å", "Bader_charge_e": 2.3}]}, {"line": "Ga 2p", "atom": "Ga4", "which": "the Ga whose bonds the defect changes most, or one of several such, which is on or near a site of its own, 2.0 Å from the nearest part of the defect", "neighbours_in_r²SCAN": "4 O at 1.88 to 2.19 Å and 1 C at 1.97 Å", "Bader_charge_in_r²SCAN_e": 1.73, "against": "the line of Ga on the same kind of site in the perfect crystal", "shift_eV": {"r²SCAN": 0.4, "HSE06": 0.4, "PBEsol": 0.43}, "shift_from_the_mean_line_of_all_its_sites_eV": {"r²SCAN": 0.36, "HSE06": 0.35, "PBEsol": 0.36}, "agreement_between_methods": "The three methods agree on the sign. They span 0.03 eV, or 7% of their mean size.", "parts_in_r²SCAN_eV": {"initial_state": 0.71, "screening": -0.31}, "alignment_and_images_included_in_r²SCAN_eV": 0.54, "reference_sites_in_r²SCAN": [{"share": 0.5, "neighbours": "4 O at 1.84 to 1.87 Å", "Bader_charge_e": 1.91, "shift_from_the_mean_eV": 0.04}, {"is_this_atom's": true, "share": 0.5, "neighbours": "6 O at 1.94 to 2.08 Å", "Bader_charge_e": 2.0, "shift_from_the_mean_eV": -0.04}]}, {"line": "O 1s", "atom": "O2", "which": "the O whose bonds the defect changes most, or one of several such, which is on or near a site of its own, 1.6 Å from the nearest part of the defect", "neighbours_in_r²SCAN": "1 C at 1.57 Å and 2 Ga at 1.94 to 1.96 Å", "Bader_charge_in_r²SCAN_e": -1.17, "against": "the line of O on the same kind of site in the perfect crystal", "shift_eV": {"r²SCAN": 2.37, "HSE06": 2.41, "PBEsol": 2.37}, "shift_from_the_mean_line_of_all_its_sites_eV": {"r²SCAN": 2.49, "HSE06": 2.54, "PBEsol": 2.48}, "agreement_between_methods": "The three methods agree on the sign. They span 0.04 eV, or 2% of their mean size.", "parts_in_r²SCAN_eV": {"initial_state": 2.77, "screening": -0.4}, "alignment_and_images_included_in_r²SCAN_eV": 0.54, "reference_sites_in_r²SCAN": [{"share": 0.33, "neighbours": "4 Ga at 1.87 to 2.08 Å", "Bader_charge_e": -1.31, "shift_from_the_mean_eV": 0.1}, {"is_this_atom's": true, "share": 0.33, "neighbours": "3 Ga at 1.84 to 1.94 Å", "Bader_charge_e": -1.3, "shift_from_the_mean_eV": 0.12}, {"share": 0.33, "neighbours": "3 Ga at 1.84 to 1.94 Å", "Bader_charge_e": -1.3, "shift_from_the_mean_eV": -0.22}]}], "structure_in_r²SCAN": {"shape": "One C lies 0.70 Å from a 3-fold site of O, with 1 O at 1.57 Å and 3 Ga at 1.94 to 2.00 Å. A 4-fold site of O is empty, 2.45 Å from the C. Of the host's other atoms, these have drawn together: Ga–O from 3.30 to 1.98 Å and Ga–Ga from 3.62 to 2.87 Å. The empty site of O is of kind 1 of 3, which has 4 Ga at 1.87 to 2.08 Å in the perfect crystal. The site of O that holds C is of kind 2 of 3, which has 3 Ga at 1.84 to 1.94 Å in the perfect crystal.", "largest_force_eV_per_Å": 0.04, "triplet_above_the_closed_shell_at_this_structure_and_k_point_eV": 2.99, "nearest_and_most_shifted_atoms": {"columns": "atom, x, y and z (Å from the defect's middle), Bader charge (e), and initial-state shift (eV; C 1s, Ga 2p and O 1s) from its own site in the perfect crystal, or for one of the defect's own atoms from its reference", "rows": ["C1 0.848 0.711 0.522 -0.73 -6.32", "O2 1.245 0.804 -0.999 -1.17 +2.77", "Ga3 1.811 -0.738 1.389 +1.72 +0.36", "Ga4 -1.064 0.891 0.953 +1.73 +0.71", "Ga5 1.769 2.259 1.395 +1.70 +0.38", "Ga6 -2.934 -0.707 -1.267 +1.95 +1.02", "Ga7 -1.034 -2.390 1.058 +1.94 +0.95", "O8 -2.812 -2.139 0.182 -1.29 +1.00", "O9 -2.845 0.721 0.175 -1.29 +1.02", "O10 -1.341 -0.752 2.008 -1.29 +0.81", "Ga11 1.281 -0.695 -2.230 +1.87 +1.44", "O12 -0.969 2.473 -0.560 -1.30 +0.29", "O13 -2.353 -2.181 -2.349 -1.28 +0.79", "O14 -2.371 0.774 -2.340 -1.28 +0.79", "O15 3.301 -0.748 0.182 -1.30 +0.54", "Ga16 0.373 2.370 -1.795 +1.91 +0.90", "Ga17 3.511 0.868 -1.077 +1.97 +1.02", "O18 3.257 -0.621 -2.370 -1.29 +1.71"]}, "references": {"C_i(+4)": "One C lies between the sites, with 3 O at 1.29 to 1.30 Å. Of the host's other atoms, these have drawn apart: Ga–O from 1.94 to 2.81 Å and Ga–O from 1.94 to 2.80 Å."}, "primitive_cell_Å": ["0.0000 3.0398 0.0000", "-1.3888 0.0000 5.6410", "6.1283 -1.5199 0.0022"], "supercell_matrix": [[-2, -2, -1], [-4, 1, 0], [1, -1, -2]], "nearest_image_Å": 12.6}, "run_times": ["r²SCAN relaxation in VASP, with core levels and a triplet's single point, 2 runs (169 to 171 atoms): 1,386 to 2,735 s each on 16 vCPUs (AMD EPYC, Intel Xeon).", "r²SCAN relaxation of the perfect cell in VASP, with core levels (170 atoms): 1,010 s on 16 vCPUs (AMD EPYC).", "r²SCAN single point in VASP, and its Bader charges in critic2, 3 runs (169 to 171 atoms): 536 to 634 s each on 16 vCPUs (AMD EPYC).", "r²SCAN single points without a core hole and with each, in VASP, from a semilocal warm-up, 4 runs (169 to 171 atoms): 1,488 to 2,211 s each on 16 vCPUs (AMD EPYC).", "HSE06 single point without a core hole, in VASP, from a semilocal warm-up, 3 runs (169 to 171 atoms): 1,818 to 2,910 s each on 16 vCPUs (AMD EPYC, Intel Xeon).", "HSE06 single point with a core hole, in VASP, from a semilocal warm-up, 9 runs (169 to 171 atoms): 2,048 to 4,410 s each on 16 vCPUs (AMD EPYC, Intel Xeon).", "PBEsol single points without a core hole and with each, in VASP, from a semilocal warm-up, 4 runs (169 to 171 atoms): 679 to 1,296 s each on 16 vCPUs (AMD EPYC, Intel Xeon).", "PBEsol single point without a core hole, in VASP, from a semilocal warm-up (170 atoms): 371 s on 16 vCPUs (AMD EPYC)."]}